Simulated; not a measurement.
{"material": "amorphous Ga₉Se₈₂S₉", "nominal_atomic_percent": {"Ga": 9.0, "S": 9.0, "Se": 82.0}, "how_its_cells_were_made": "A learned potential (a NEP) cooled 6 melts of about 100 atoms (starting temperature 1200 K) at 0.7 K/ps, under 0.3 GPa, and another, PET-MAD, annealed them. VASP, in r²SCAN+rVV10 without spin, then relaxed each glass's atoms and volume at 0 K. The melts were cooled under a load, which was chosen to bring six trial glasses near their measured densities. So fast a quench leaves more disorder than a real glass has, and the composition may really crystallise or unmix.", "cells": 6, "density": {"method": "The volume that VASP's r²SCAN+rVV10 gave after the learned potential's quench.", "known_error": "It was about 4% under the measured density in 32 chalcogenide glasses and films.", "g_per_cm3": 4.15}, "thermal_conductivity": {"method": "Calculated by the harmonic theory of Allen and Feldman, in r²SCAN+rVV10 without spin, by our plane-wave PAW DFT code. That relaxed each cell's atoms again at its volume, to 0.003 eV/Å, and found its force constants by perturbation theory, at 420 eV and Γ. They were interpolated to 4×4×4 wavevectors, with the long-ranged forces of the Born charges. Those forces are left out in cells 1, 2, 4, 5 and 6, where the filled and empty levels at that k-point, which may be a defect's, lie within 0.5 eV, and the levels there are smeared by 0.05 eV. A mode's diffusivity sums its couplings to the others by the heat flux, and we gave that sum's delta function a Gaussian's standard deviation of 0.36 to 0.38 meV, which is four spacings of the lower half of the modes. The modes have Bose–Einstein statistics, and the structure is frozen at every temperature. Anharmonicity, the long free paths of sound waves, any electrons' heat and a film's interfaces are left out.", "known_error": "It usually reads low, and it failed its check on changes. For about 35 chalcogenide glasses and films at room temperature, it gave a median of about 0.75 of the measured value, and 0.6 to 1.15 for eight in ten. Most bulk selenides read about 0.7, as did Ge₂Sb₂Te₅, the best-measured film, while one laboratory's films and two Te-rich glasses mostly read high. It followed the changes among bulk Ge–Ga–Se glasses, but among like tellurides it did worse than assuming none. Other temperatures are unchecked, and many such glasses soften or crystallise below 600 K.", "numerical_tests": "In tests on about ten chalcogenide cells, another k-point moved the value at 300 K by up to 4%, and the recommended 500 eV by about 1% at most. Leaving out the Born charges' forces lowered it by 2 to 6%. VASP's force constants, with our own sum, gave 7% more in one cell. Twice the atoms moved GeSe₂'s by −1 ± 3%.", "cautions": ["Some of these results are doubtful; see the notes after them."], "at_300_k_w_per_m_k": 0.135, "its_standard_error_over_the_cells": 0.003, "by_cell_at_300_k_w_per_m_k": {"1": 0.142, "2": 0.133, "3": 0.137, "4": 0.143, "5": 0.128, "6": 0.13}, "thermal_diffusivity_at_300_k_mm2_per_s": 0.102, "by_temperature_w_per_m_k": {"100 K": 0.125, "150 K": 0.131, "200 K": 0.133, "250 K": 0.135, "300 K": 0.135, "400 K": 0.136, "500 K": 0.136, "600 K": 0.137}, "notes_on_the_results": {"cautions": ["In cell 1, some interpolated modes away from Γ are imaginary, and are left out."]}}, "minimum_thermal_conductivity": {"method": "Cahill and Pohl's formula, for comparison, with the speeds of sound from Voigt's averages of VASP's r²SCAN+rVV10 elastic constants. For those a learned potential proposed how the ions follow a strain.", "known_error": "It reads high. For about 35 chalcogenides, the value at 300 K was a median 1.3 times the measured one, and 1.1 to 2.1 for eight in ten. Such cells' Young's moduli average about 14% under the measured ones, so the speeds are probably a little low.", "longitudinal_and_transverse_speeds_km_per_s": [2.15, 1.16], "at_300_k_w_per_m_k": 0.26, "at_high_temperature_w_per_m_k": 0.26}, "thermodynamics": {"method": "Our harmonic sums over the same r²SCAN+rVV10 modes of our DFT code, at constant volume.", "known_error": "They weren't checked against measurements. They leave out anharmonicity, expansion, the glass transition and the configurational entropy.", "heat_capacity_j_per_g_k": {"100 K": 0.235, "150 K": 0.278, "200 K": 0.3, "250 K": 0.312, "300 K": 0.319, "400 K": 0.327, "500 K": 0.331, "600 K": 0.333}, "vibrational_entropy_at_300_k_j_per_k_and_mole_of_atoms": 42.3, "zero_point_energy_mev_per_atom": 26.6}, "vibrations": {"method": "Our sums over the same harmonic r²SCAN+rVV10 modes and Allen–Feldman diffusivities of our DFT code, with the cells pooled. A participation ratio is 1 where all atoms share a mode's energy equally.", "known_error": "They weren't checked against measurements. In four cells of various glasses, VASP's wavenumbers agreed within about 5 cm⁻¹ (root mean square). So small a cell describes the lowest band poorly, and overstates a localised mode's participation ratio.", "columns": ["per cent of the modes", "their mean diffusivity in mm²/s", "per cent of the conductivity at 300 K", "their mean participation ratio at Γ", "per cent of the infrared intensity at Γ, by the Born charges of cell 3"], "by_wavenumber_per_cm": {"0 to 50": [19.7, 0.256, 51.9, 0.44, 4.1], "50 to 100": [25.2, 0.13, 33.5, 0.43, 12.4], "100 to 150": [16.3, 0.06, 9.8, 0.27, 7.9], "150 to 200": [4.9, 0.006, 0.3, 0.06, 8.3], "200 to 250": [14.3, 0.02, 2.7, 0.13, 26.4], "250 to 300": [13.6, 0.014, 1.7, 0.11, 19.3], "300 to 350": [3.5, 0.002, 0.1, 0.03, 19.1], "350 to 400": [2.2, 0.001, 0.0, 0.02, 1.8], "400 to 450": [0.2, 0.0, 0.0, 0.02, 0.6], "450 to 500": [0.1, 0.0, 0.0, 0.02, 0.0]}}, "run_times": ["r²SCAN+rVV10 relaxation, perturbation theory and Allen–Feldman sums in our DFT code, 5 runs (97 to 103 atoms): 2,909 to 4,444 s each on 16 vCPUs (AMD EPYC).", "r²SCAN+rVV10 relaxation, perturbation theory with a field and Allen–Feldman sums in our DFT code (97 atoms): 4,220 s on 16 vCPUs (AMD EPYC)."]}